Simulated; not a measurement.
{"formula": "Nd2MgTiO6", "space_group": "P2_1/c", "property": "phonon spectrum", "method": {"name": "harmonic phonons by finite displacements in r²SCAN", "program": "Our DFT code for the forces and phonopy 4.13 for the interpolation, with our own scripts for the force constants and sums", "known_error": "In our tests of r²SCAN on insulators without moments, the highest optical frequency at Γ, without any longitudinal shift, was typically 1.3% from the measured one (91 crystals) and the entropy at 298 K 1.2% (62), with nine in ten within about 6 and 4%, but one soft polar mode was 30% too low."}, "notes": ["The force constants are from frozen waves at 8 distinct wavevectors, on a superlattice that is at least 10 Å across.", "The LO–TO splitting is from Born charges and ε∞ found by perturbation theory in our DFT code with r²SCAN.", "The sums over the modes are given whether or not the crystal survives to each temperature, and leave out anharmonicity and thermal expansion.", "The sums also lack the part of the 4f electrons that are held in the core.", "An instability between the calculated wavevectors could be missed, as could a weak one to a uniform strain.", "The Debye temperature is that of a Debye spectrum with the same mean frequency, and can lie far from the usual one, which rests on the sound waves.", "The dispersion's lines are in the reciprocal axes of the conventional cell, and run from Γ up to the wave that doubles the primitive cell. A point with * is interpolated, which is least sure for the lowest branches, and can make a real mode imaginary. At ζ = 0 the longitudinal modes have their shift for that direction.", "Wavevectors q are in the reciprocal axes of the conventional cell.", "Our tests of these vibrations against measurement had no crystal with a partly filled 4f shell in the core.", "The remaining notes are on the crystal's structure and ground state.", "Nd is calculated as trivalent, with its 4f electrons held in the core, so their moment and levels are left out. Its PAW file is pslibrary's, regenerated with an added f projector that was set by agreement with VASP.", "The gap in r²SCAN is usually too narrow, but the 4f levels that are left out, above all Pr's and Tb's, can really lie inside a wide gap, and make the real one narrower still."], "structure": {"cell": {"a": 5.462, "b": 5.613, "c": 9.507, "beta": 125.05}, "sites": [["Nd", "4e", 0.2374, 0.051, 0.7493], ["Mg", "2a", 0, 0, 0], ["Ti", "2d", 0.5, 0, 0.5], ["O", "4e", 0.1683, 0.1997, 0.4545], ["O", "4e", 0.2527, 0.7137, 0.4516], ["O", "4e", 0.345, 0.0254, 0.2567]], "relaxed_in": "r²SCAN", "starting_structure": "a calculated one from the Open Quantum Materials Database"}, "values": {"has_imaginary_modes": false, "highest_frequency_cm-1": 710, "optical_frequencies_at_gamma_cm-1": [92, 103, 107, 107, 114, 138, 140, 153, 167, 180, 186, 195, 202, 209, 209, 231, 234, 250, 278, 291, 297, 298, 309, 311, 334, 335, 338, 346, 350, 358, 362, 366, 377, 393, 396, 396, 401, 414, 454, 456, 463, 466, 476, 480, 482, 493, 494, 514, 528, 530, 538, 543, 559, 597, 622, 693, 706], "frequencies_at_zone_boundary_cm-1": {"q = (1/2, 1/2, 1/2)": [67, 67, 94, 94, 95, 95, 107, 107, 111, 111, 151, 151, 197, 197, 214, 214, 239, 239, 243, 243, 282, 282, 284, 284, 294, 294, 326, 326, 327, 327, 336, 336, 369, 369, 387, 387, 391, 391, 414, 414, 444, 444, 453, 453, 478, 478, 485, 485, 530, 530, 536, 536, 541, 541, 600, 600, 621, 621, 694, 694], "q = (1/2, 0, 0)": [75, 82, 92, 97, 99, 104, 108, 110, 113, 119, 123, 138, 198, 204, 208, 224, 234, 244, 249, 251, 260, 276, 285, 290, 294, 307, 326, 332, 333, 337, 346, 350, 365, 367, 380, 386, 389, 397, 404, 405, 417, 418, 437, 446, 459, 476, 483, 487, 513, 519, 531, 535, 540, 547, 548, 568, 662, 676, 707, 710], "q = (0, 0, 1/2)": [76, 76, 79, 79, 106, 106, 119, 119, 134, 134, 134, 134, 190, 190, 199, 199, 225, 225, 244, 244, 262, 262, 297, 297, 304, 304, 319, 319, 341, 341, 357, 357, 365, 365, 374, 374, 394, 394, 401, 401, 454, 454, 463, 463, 479, 479, 483, 483, 507, 507, 523, 523, 536, 536, 554, 554, 665, 665, 704, 704], "q = (0, 1/2, 1/2)": [78, 78, 89, 89, 93, 93, 110, 110, 113, 113, 143, 143, 212, 212, 224, 224, 227, 227, 251, 251, 259, 259, 306, 306, 310, 310, 326, 326, 331, 331, 364, 364, 373, 373, 380, 380, 390, 390, 411, 411, 421, 421, 445, 445, 471, 471, 482, 482, 520, 520, 527, 527, 536, 536, 548, 548, 672, 672, 706, 706], "q = (1/2, 1/2, 0)": [81, 81, 88, 88, 99, 99, 100, 100, 115, 115, 135, 135, 224, 224, 230, 230, 238, 238, 242, 242, 255, 255, 274, 274, 314, 314, 325, 325, 332, 332, 338, 338, 372, 372, 389, 389, 409, 409, 416, 416, 422, 422, 433, 433, 481, 481, 486, 486, 519, 519, 528, 528, 566, 566, 574, 574, 638, 638, 698, 698], "q = (1/2, 0, 1/2)": [82, 82, 89, 89, 96, 96, 111, 111, 122, 122, 140, 140, 199, 199, 210, 210, 230, 230, 257, 257, 267, 267, 277, 277, 299, 299, 325, 325, 336, 336, 357, 357, 365, 365, 382, 382, 391, 391, 411, 411, 428, 428, 439, 439, 470, 470, 485, 485, 520, 520, 524, 524, 559, 559, 562, 562, 659, 659, 705, 705], "q = (0, 1/2, 0)": [83, 83, 92, 92, 101, 101, 110, 110, 124, 124, 133, 133, 198, 198, 223, 223, 234, 234, 246, 246, 260, 260, 306, 306, 311, 311, 320, 320, 324, 324, 363, 363, 376, 376, 381, 381, 400, 400, 405, 405, 435, 435, 437, 437, 480, 480, 488, 488, 508, 508, 534, 534, 547, 547, 556, 556, 660, 660, 701, 701]}, "dispersion_cm-1": {"(ζ, 0, 0)": {"ζ = 0": [0, 0, 0, 92, 103, 107, 107, 114, 138, 140, 153, 167, 181, 195, 202, 209, 209, 224, 231, 234, 250, 278, 296, 297, 298, 311, 330, 334, 335, 340, 346, 350, 362, 366, 377, 386, 396, 396, 396, 414, 454, 456, 463, 466, 476, 480, 482, 493, 494, 513, 523, 528, 530, 538, 546, 597, 622, 685, 693, 706], "ζ = 1/4*": [64, 70, 82, 97, 98, 108, 110, 118, 120, 133, 135, 144, 191, 203, 209, 212, 220, 229, 231, 236, 254, 283, 291, 291, 299, 309, 325, 331, 331, 340, 351, 353, 373, 377, 383, 385, 392, 392, 395, 398, 437, 442, 448, 454, 469, 475, 484, 486, 513, 518, 521, 536, 537, 541, 546, 574, 647, 680, 700, 709], "ζ = 1/2": [75, 82, 92, 97, 99, 104, 108, 110, 113, 119, 123, 138, 198, 204, 208, 224, 234, 244, 249, 251, 260, 276, 285, 290, 294, 307, 326, 332, 333, 337, 346, 350, 365, 367, 380, 386, 389, 397, 404, 405, 417, 418, 437, 446, 459, 476, 483, 487, 513, 519, 531, 535, 540, 547, 548, 568, 662, 676, 707, 710]}, "(0, ζ, 0)": {"ζ = 0": [0, 0, 0, 92, 103, 107, 107, 114, 138, 140, 153, 167, 180, 186, 196, 209, 209, 228, 231, 238, 250, 290, 291, 298, 301, 309, 326, 334, 335, 338, 347, 350, 358, 366, 377, 393, 395, 396, 401, 414, 446, 456, 463, 466, 476, 480, 482, 491, 493, 509, 514, 528, 537, 543, 559, 596, 622, 676, 693, 706], "ζ = 1/4*": [52, 60, 71, 94, 101, 102, 115, 116, 129, 134, 136, 148, 186, 200, 201, 217, 225, 234, 239, 242, 249, 275, 292, 299, 311, 313, 319, 331, 331, 340, 352, 358, 369, 372, 381, 382, 383, 391, 409, 422, 433, 450, 450, 455, 478, 480, 488, 488, 500, 502, 521, 537, 538, 546, 555, 583, 636, 672, 695, 706], "ζ = 1/2": [83, 83, 92, 92, 101, 101, 110, 110, 124, 124, 133, 133, 198, 198, 223, 223, 234, 234, 246, 246, 260, 260, 306, 306, 311, 311, 320, 320, 324, 324, 363, 363, 376, 376, 381, 381, 400, 400, 405, 405, 435, 435, 437, 437, 480, 480, 488, 488, 508, 508, 534, 534, 547, 547, 556, 556, 660, 660, 701, 701]}, "(0, 0, ζ)": {"ζ = 0": [0, 0, 0, 92, 103, 107, 108, 114, 138, 140, 153, 167, 186, 195, 202, 209, 209, 220, 231, 234, 250, 278, 297, 298, 300, 310, 311, 334, 335, 345, 346, 356, 362, 366, 377, 386, 396, 396, 400, 414, 454, 456, 463, 466, 476, 479, 482, 493, 494, 501, 514, 528, 530, 538, 558, 597, 622, 685, 693, 706], "ζ = 1/4*": [42, 44, 68, 93, 99, 105, 111, 115, 132, 136, 147, 158, 187, 195, 197, 205, 217, 226, 233, 242, 251, 282, 290, 298, 301, 310, 311, 326, 330, 352, 353, 355, 364, 367, 373, 384, 395, 395, 398, 407, 453, 455, 463, 465, 476, 480, 483, 491, 491, 515, 518, 522, 528, 539, 556, 575, 642, 680, 697, 707], "ζ = 1/2": [76, 76, 79, 79, 106, 106, 119, 119, 134, 134, 134, 134, 190, 190, 199, 199, 225, 225, 244, 244, 262, 262, 297, 297, 304, 304, 319, 319, 341, 341, 357, 357, 365, 365, 374, 374, 394, 394, 401, 401, 454, 454, 463, 463, 479, 479, 483, 483, 507, 507, 523, 523, 536, 536, 554, 554, 665, 665, 704, 704]}}, "density_of_states": {"bin_width_cm-1": 40, "percent_of_modes": [0, 3, 12, 5, 1, 9, 6, 8, 8, 10, 6, 6, 7, 8, 2, 1, 3, 3]}, "mean_frequency_cm-1": 343, "mean_frequency_by_element_cm-1": {"Nd": 134, "Mg": 352, "Ti": 323, "O": 415}, "debye_temperature_of_the_mean_frequency_K": 659, "widest_gap_cm-1": 21, "branch_groups": [{"branches": 12, "range_cm-1": [0, 167], "kinetic_energy_percent": {"Nd": 86}}, {"branches": 44, "range_cm-1": [180, 600], "kinetic_energy_percent": {"O": 71, "Mg": 13, "Ti": 12}}, {"branches": 2, "range_cm-1": [621, 685], "kinetic_energy_percent": {"O": 83, "Ti": 13}}, {"branches": 2, "range_cm-1": [693, 710], "kinetic_energy_percent": {"O": 97}}], "zero_point_energy_meV_per_atom": 63.9, "vibrational_free_energy_meV_per_atom": {"50 K": 64, "100 K": 62, "200 K": 53, "298 K": 37, "600 K": -50, "1000 K": -220}, "vibrational_entropy_J_per_K_mol_atoms": {"50 K": 1.2, "100 K": 4.6, "200 K": 12.4, "298 K": 19.4, "600 K": 34.6, "1000 K": 46.8}, "isochoric_heat_capacity_J_per_K_mol_atoms": {"50 K": 2.8, "100 K": 7.5, "200 K": 15.4, "298 K": 19.5, "600 K": 23.3, "1000 K": 24.3}, "isochoric_specific_heat_at_298_K_J_per_g_K": 0.426, "mean_on_site_force_constant_N_per_m": {"Nd": 209, "Mg": 188, "Ti": 345, "O": 183}, "rms_displacement_along_one_axis_at_298_K_Å": {"Nd": 0.069, "Mg": 0.066, "Ti": 0.062, "O": 0.076}, "rms_displacement_along_one_axis_at_0_K_Å": {"Nd": 0.033, "Mg": 0.047, "Ti": 0.037, "O": 0.055}, "rms_displacement_by_axis_at_298_K_Å": {"Nd": {"a": 0.071, "b": 0.07, "c": 0.068}, "Mg": {"a": 0.067, "b": 0.067, "c": 0.064}, "Ti": {"a": 0.062, "b": 0.063, "c": 0.061}, "O": {"a": 0.076, "b": 0.077, "c": 0.076}}}, "ground_state": {"method": "r²SCAN", "program": "our DFT code", "energy_above_hull_meV_per_atom": 0, "magnetic_order_without_4f_moments": "none"}, "notes_on_the_results": {"notes": ["The optical frequencies at Γ are without the shift of the longitudinal modes, which takes none above the highest.", "The zone's boundary is listed only where a wave doubles the cell. The softest mode there has 85% of its kinetic energy on Nd. Nd moves furthest."]}, "run_times": {"this_property": ["Our DFT code, r²SCAN single point, 37 runs (20 atoms, 48 k-points): 28 to 45 s each on 4 vCPUs (AMD EPYC), summing to 22 min.", "Our DFT code, r²SCAN single point, 108 runs (40 atoms, 24 k-points): 18 to 34 s each on 16 vCPUs (AMD EPYC), summing to 44 min.", "Our DFT code, r²SCAN DFPT permittivity and Born charges with their ground state (20 atoms, 36 k-points, 144-point k-mesh for the field's response in a reduced basis): 2.0 min on 16 vCPUs (AMD EPYC).", "phonopy, phonon spectrum and thermal properties from given force constants (20 atoms): 6 s on 4 vCPUs (AMD EPYC).", "phonopy, phonon density of states from given force constants (20 atoms): 3 s on 4 vCPUs (AMD EPYC).", "phonopy, phonon dispersion from given force constants (20 atoms): 2 s on 4 vCPUs (AMD EPYC).", "Together these used 14 vCPU-hours."]}}